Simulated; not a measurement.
{"formula": "Bi2OSe2", "space_group": "Cmc2_1", "property": "refractive index and optical absorption", "method": {"name": "r²SCAN with spin–orbit coupling, by independent particles, with the shift that would give HSE06's gap without the coupling, and without excitons, local fields or phonons", "program": "dft", "known_error": "In our tests it missed 15 measured gaps of compounds of Tl, Pb or Bi by 0.4 eV on average, mostly too low, and eight refractive indices were 4% too high."}, "notes": ["Each transition is smeared by 0.1 eV, which limits how well an onset is placed.", "The remaining notes are on the crystal's structure and ground state.", "Without spin–orbit coupling, the gap in r²SCAN+rVV10 of a compound of Pb, Bi or Po can be far wider than the real one, as it is in PbTe and Bi₂Te₃.", "With spin–orbit coupling a gap in r²SCAN+rVV10 is usually too narrow, so it needn't be nearer the real one than the gap without."], "caution": "The crystal's structure or ground state is in some doubt; see the notes after the results.", "structure": {"cell": {"a": 3.993, "b": 15.716, "c": 7.801}, "sites": [["Bi", "4a", 0, 0.0568, 0], ["Bi", "4a", 0, 0.3316, 0.1551], ["O", "4a", 0, 0.1012, 0.7345], ["Se", "4a", 0, 0.2946, 0.5158], ["Se", "4a", 0, 0.4493, 0.8673]], "relaxed_in": "r²SCAN+rVV10", "starting_structure": "a calculated one from the Alexandria database"}, "values": {"refractive_index_at_long_wavelengths": 3.75, "electronic_permittivity": 14.1, "refractive_index_at_589_nm": 4.63, "refractive_index_at_589_nm_by_polarisation": {"along a": 5.05, "along b": 4.77, "along c": 4.0}, "birefringence_at_long_wavelengths": 0.411, "birefringence_at_589_nm": 1.043, "abbe_number": null, "onset_of_direct_absorption_at_1_per_μm_eV": 1.23, "onset_above_band_gap_eV": 0.39, "onset_of_direct_absorption_at_10_per_μm_eV": 1.71, "direct_absorption_at_589_nm_per_μm": 32, "efficiency_of_an_ideal_solar_cell_0.5_μm_thick_by_direct_absorption_percent": 19.8}, "ground_state": {"method": "r²SCAN+rVV10", "program": "dft", "energy_above_hull_meV_per_atom": 70, "magnetic_order": "none"}, "notes_on_the_results": {"notes": ["Every transition is moved up by 0.26 eV, which without the coupling would make the least direct gap 1.69 eV, as in HSE06. The coupling narrows r²SCAN's least direct gap by 0.55 eV, to 0.88 eV, which the shift makes 1.14 eV. It narrows r²SCAN's band gap by 0.74 eV, and the same change turns the 1.59 eV in HSE06 into 0.84 eV.", "Some polarisation reaches 1 per μm at 1.18 eV, and at 1.43 eV all of them do, a spread of 0.26 eV. By axis, it is first reached at 1.43 eV along a, 1.19 eV along b and 1.18 eV along c.", "Up to 8 eV, the mean ε₂, smoothed, has a peak of 19 at 2.7 eV.", "Light of 589 nm lies above the direct gap, so the index there is the real part of a complex one, which we haven't tested and which can change fast with the wavelength. The mean index doesn't rise from 656 nm to 486, where it is 4.89 and 4.29, so it has no Abbe number.", "Sunlight (AM1.5G) offers 52.4 mA/cm² above the band gap of 0.84 eV, of which a film 500 nm thick on a mirror, with no reflection at its front, absorbs 39.2 by direct transitions. With only the radiative loss of a perfect absorber with that gap, a film's efficiency would be 19.8%.", "Without the coupling, by the same functional and shift, absorption would reach 1 per μm at 1.89 eV, which is 0.30 eV above its band gap of 1.59 eV; the spread between polarisations would be 0.19 eV; at 589 nm the absorption would be 3.8 per μm and the index 4.50; a film's efficiency would be 21.0%.", "The remaining notes are on the crystal's structure and ground state.", "Another structure of this formula, one from the Materials Project in space group P4/nmm, lies 37 meV per atom below the crystal."]}, "run_times": {"this_property": ["r²SCAN single point, 2 runs (10 atoms): 11 s (40 k-points) and 24 s (160 k-points) on 4 vCPUs (AMD EPYC).", "r²SCAN single point with band energies, 2 runs (10 atoms, 40 k-points): 15 s (bands at 16 k-points) and 35 s (bands at 88 k-points) on 4 vCPUs (AMD EPYC).", "HSE06 single point with band energies (10 atoms, 80 k-points, bands at 6 k-points): 69 s on 16 vCPUs (AMD EPYC).", "r²SCAN+SOC single point with band energies (10 atoms, 40 k-points, with a search for the band edges over many further k-points): 22 s on 16 vCPUs (AMD EPYC).", "r²SCAN+SOC single point with independent-particle optics (10 atoms, 108 k-points, 2,916-point k-mesh for the optics, 92 empty bands): 21 min on 32 vCPUs (AMD EPYC).", "r²SCAN single point with independent-particle optics (10 atoms, 108 k-points, 2,916-point k-mesh for the optics, 46 empty bands): 4.2 min on 16 vCPUs (AMD EPYC).", "r²SCAN single point with independent-particle optics (10 atoms, 80 k-points, 46 empty bands): 4.3 min on 4 vCPUs (AMD EPYC).", "Together these used 13 vCPU-hours."]}}